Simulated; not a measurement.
{"property": "binding of a point defect to a dislocation", "host": "Si", "host_structure": "diamond-cubic", "dislocation": "perfect screw dislocation", "burgers_vector": "1/2⟨110⟩, 3.85 Å long", "line": "⟨110⟩", "form": "glide set, reconstructed with a double period, which in r²SCAN lies 0.08 eV/Å above the lowest form found", "defect": "Pd in place of Si", "series": ["Substitutes for Si, and its vacancy, at the perfect screw dislocation (glide set) in Si, by defect", "Pd in place of Si at the dislocations of Si, by dislocation", "Substitutional Pd at the perfect screw dislocation (glide set) in diamond-cubic elements, by host"], "definition": "The defect's energy in the perfect crystal less that at its best place found at the core, each over the same cell without it, so that a positive value means attraction. The defect is defined by the atoms added and removed, and may take any shape. The main value has the Fermi level at the middle of each method's own gap, and on each side the charge that HSE06 makes stable there, among those found. The cores' own bands keep their filling.", "cell": "A periodic cell of 576 atoms, 15.4 Å long along the line, has two straight dislocations of opposite sign. Each lies 19 Å from the nearest other, and the cell was strained to cancel its mean stress, except along the line. They were begun undissociated, and the cell is too small for widely split partials. One dislocation takes the defect.", "method": "Plane-wave PAW DFT in our DFT code, at 0 K, with no vibrations or spin–orbit coupling. Every run has a cutoff of 330 eV (the middle of its fade, and below the program's default for many elements) and Gaussian smearing of 0.01 eV. r²SCAN relaxed the structures, at its own lattice. The values in HSE06 and a dielectric-dependent r²SCAN hybrid (8.5% exact exchange, which is 1/ε∞ in r²SCAN) are single points on those. Each supercell's energy follows our DFT code's search for lower electronic states, magnetic ones included. The reference is a perfect supercell of 576 atoms with the same length along the line. Forces are under 0.02 eV/Å, at the k-point (¼, ¼, ¼). Charged cells have Kumagai and Oba's correction, with r²SCAN's static permittivity (a mean of 11.7), and the two cells are aligned by the potential at the atoms farthest from the cores. A charge counts only where our own test finds its carriers bound to the defect, and not spread through the cell or along a core. A carrier that only a hybrid's own relaxation would trap is missed.", "search": "At the core the learned potential PET-MAD made 63 relaxations, from unlike sites and from random leaps. At each charge of the main search another learned potential relaxed 43 starts. DFT relaxed 15 structures: the lowest of those and some sites picked for their strain or bonding, and at other charges its own lowest and some with a bond opened. The perfect crystal was searched likewise, with 6 in DFT.", "known_errors": "This kind of calculation missed its small check against measurements. In Si, r²SCAN binds neutral O 44% and neutral B 90% more strongly than measured, and neutral Au 53% more weakly, though measurements average over sites. A weaker check of sites, mostly against images of nitride alloys, passed with 9 of 10: in eight cases in GaN, AlN and diamond (four from one experiment) r²SCAN puts the solute on the observed side of the core, as its size alone would, and in GaN it picks the dislocation that gathers more Al, but not the one that gathers more Mg. Binding energies in other hosts, and the charge levels, are unchecked. In 15 repeats, a cell with 1.8 times the atoms changed r²SCAN's binding by 0.025 eV (3%) on average, and by up to 0.08 eV (20%) for a charged dopant in GaAs. In 5, a longer line changed it by 0.016 eV (1%) on average. In 29 random cases, two searches from different seeds, one twice as wide and neither with exchanges of atoms, gave main values within 0.05 eV in 25. For a vacancy and an interstitial in SiC they differed by 0.6 and 0.7 eV (19 and 66%). In 6 cases the energy at some charge differed by over 0.1 eV, so the other charges and the levels are less sure. On 67 bindings in 14 semiconductors, r²SCAN in VASP differed by 0.024 eV (2%) on average, and at most by 0.18 eV (43%), for Cu in InP. That leaves out five in which VASP ended in another spin state, and those in which it gave no value. In 58 tests of r²SCAN, PBEsol and RPBE on small cells, these settings gave forces within 0.5% of those at 600 eV with the default cores.", "charge": {"at_the_core": 0, "in_the_perfect_crystal": 0}, "binding_energy_eV": {"r²SCAN": 1.71, "HSE06": 1.88, "dielectric-dependent r²SCAN hybrid": 1.8}, "agreement": "All find attraction. They span 0.17 eV, or 9% of their mean size.", "by_charge": {"+2": {"r²SCAN at the core": "leaves holes in a band", "r²SCAN in the perfect crystal": "4 Si at 2.38–2.39 Å, 0.0 μB"}, "+1": {"r²SCAN at the core": "not calculated", "r²SCAN in the perfect crystal": "4 Si at 2.36–2.38 Å, 1.0 μB"}, "0": {"r²SCAN at the core": "4 Si at 2.37–2.41 Å, 0.0 μB", "r²SCAN in the perfect crystal": "4 Si at 2.34–2.36 Å, 0.0 μB", "binding_eV": {"r²SCAN": 1.71, "HSE06": 1.88}}, "−1": {"r²SCAN at the core": "leaves electrons in a band", "r²SCAN in the perfect crystal": "4 Si at 2.32–2.35 Å, 1.0 μB"}, "−2": {"r²SCAN at the core": "leaves electrons in a band", "r²SCAN in the perfect crystal": "4 Si at 2.32 Å, 0.0 μB, and metastable, as freeing carriers to a band gains 0.24 eV"}}, "charge_levels": {"about": "Transitions between the charges that count, in eV above the perfect crystal's valence edge, so with no shallow, hydrogen-like ones. HSE06 has only the charges that r²SCAN makes stable, or nearly so, in or near its gap, at the core or in the crystal. The core's are given only within the window in which the clean core stays neutral, as judged by the clean array's bands and by opening a bond to trap two carriers.", "r²SCAN": {"crystal's_gap": 0.77, "in_the_perfect_crystal": {"+1/0": 0.24, "0/−1": 0.66}, "window": [0.21, 0.57], "at_the_core": "none found", "binding_eV_with_the_Fermi_level_at_the_window's_ends": [1.68, 1.71]}, "HSE06": {"crystal's_gap": 1.15, "in_the_perfect_crystal": {"+2/+1": 0.07, "+1/0": 0.36, "0/−1": 0.87}, "window": [0.22, 0.95], "at_the_core": "none found", "binding_eV_with_the_Fermi_level_at_the_window's_ends": [1.74, 1.8]}}, "by_place": {"about": "r²SCAN's binding at each unlike place that it relaxed, with the charge 0 there and in the perfect crystal.", "columns": ["x from the core's middle (Å)", "y", "the clean site's volume (% over the crystal's)", "nearest atoms", "binding (eV)"], "rows": [[-2.6, -0.4, 4.8, "4 Si at 2.37–2.41 Å", 1.71], [0.5, -2.6, 4.9, "4 Si at 2.37–2.40 Å", 1.66], [0.8, -0.4, 4.7, "4 Si at 2.33–2.51 Å", 1.4], [0.6, -0.7, 4.5, "4 Si at 2.33–2.51 Å", 1.39], [2.6, 2.4, 1.9, "4 Si at 2.30–2.47 Å", 1.38], [-3.8, 0.6, -3.7, "4 Si at 2.33–2.37 Å", 1.18], [-9.2, -9.8, 0.1, "4 Si at 2.35–2.36 Å", 0.17, "between the dislocations"]]}, "structures_in_r²SCAN": {"about": "Of the main states. Atoms are given in Å from the guest, with z along the line, and at the core y normal to {111}. The crystal's nearest neighbours are 2.36 Å apart. A Löwdin charge depends on its basis, and suits only a comparison of the two places.", "clean_core": {"period_ang": 7.7, "in_7.70_ang_of_line": {"rings_of_3_4_5_or_7_atoms": {"5": 4, "7": 8}, "atoms_without_their_four_usual_neighbours": {}}, "shortest_and_longest_bonds_ang": {"Si–Si": [2.29, 2.52]}, "least_and_greatest_bond_angle_deg": [92, 126]}, "at_the_core": {"ang_from_the_core's_middle": 2.7, "clean_site's_Voronoi_volume_percent_over_the_crystal's": 4.8, "clean_site's_neighbours": {"Si": 4}, "electron's_potential_energy_at_the_clean_site_over_the_far_atoms'_eV": -0.12, "nearest_atoms": "4 Si at 2.37–2.41 Å", "ang_off_its_site": 0.21, "host_atoms_that_moved_over_0.3_bonds": 0, "Lowdin_charge_e": 0.34, "moment_added_to_the_cell_muB": 0.0, "atoms": ["Pd 0.00 0.00 0.00", "Si -1.25 0.63 1.92", "Si 1.78 1.08 -1.17", "Si -0.16 -2.22 0.89", "Si -1.21 0.97 -1.84", "Si 1.01 -2.91 -1.03", "Si 3.26 -0.08 0.37", "Si -1.33 3.04 1.58", "Si -0.27 0.11 -3.77", "Si -3.42 0.10 -1.72", "Si -0.09 -2.20 -3.15", "Si -2.33 -3.08 0.59", "Si 1.97 3.33 -0.71", "Si 3.26 -2.31 -0.48", "Si -0.31 0.02 4.02", "Si -3.51 0.02 2.08", "Si 1.85 1.03 -3.61", "Si -1.35 3.29 -2.24", "Si 0.86 3.90 1.36"]}, "in_the_perfect_crystal": {"nearest_atoms": "4 Si at 2.34–2.36 Å", "ang_off_its_site": 0.14, "host_atoms_that_moved_over_0.3_bonds": 0, "Lowdin_charge_e": 0.38, "moment_added_to_the_cell_muB": 0.0, "relaxation_volume_from_the_cell's_pressure_ang3": -2.1, "atoms": ["Pd 0.00 0.00 0.00", "Si -0.22 2.32 -0.19", "Si 1.21 -0.98 1.76", "Si -2.25 -0.68 -0.17", "Si 1.09 -0.87 -1.91", "Si -0.01 -0.08 3.63", "Si 2.09 3.01 -0.13", "Si -1.19 3.12 1.79", "Si -2.20 -3.08 -0.13", "Si -3.38 -0.02 1.79", "Si 3.36 -0.09 1.83", "Si -0.03 -0.05 -3.87", "Si 3.31 -0.07 -2.01", "Si 1.13 -3.29 1.84", "Si 1.10 -3.21 -2.02", "Si -1.22 3.17 -2.11", "Si -3.41 -0.01 -2.08"]}}, "run_times": ["r²SCAN relaxation of the host alone in the dipole's cell, with a search for lower electronic states, in our DFT code (576 atoms): 301 s on 32 vCPUs (AMD EPYC).", "a search of a defect's sites and shapes, with the learned potential PET-MAD, 2 runs (576 atoms): 308 to 329 s each on 16 vCPUs (AMD EPYC, Intel Xeon).", "r²SCAN relaxation of the defect in the dipole's cell, with a search for lower electronic states, in our DFT code, 15 runs (576 atoms): 37 to 68 s each on one H100.", "relaxations with a learned potential, and not DFT, 9 runs (576 atoms): 3 to 9 s each on one shared H100.", "HSE06 single point of the defect in the dipole's cell, with a search for lower electronic states, in our DFT code (576 atoms): 55 s on one H100.", "HSE06 single point of the host alone in the dipole's cell, with a search for lower electronic states, in our DFT code (576 atoms): 44 s on one H200.", "r²SCAN relaxation of carriers that the clean core traps, in the dipole's cell, with a search for lower electronic states, in our DFT code, 2 runs (576 atoms): 362 to 719 s each on 32 vCPUs (AMD EPYC).", "dielectric-dependent r²SCAN hybrid single point of the defect in the dipole's cell, with a search for lower electronic states, in our DFT code (576 atoms): 68 s on one H100.", "dielectric-dependent r²SCAN hybrid single point of the host alone in the dipole's cell, with a search for lower electronic states, in our DFT code (576 atoms): 59 s on one H200.", "r²SCAN relaxation of the host alone in the perfect supercell, with a search for lower electronic states, in our DFT code (576 atoms): 321 s on 32 vCPUs (AMD EPYC).", "r²SCAN relaxation of the defect in the perfect supercell, with a search for lower electronic states, in our DFT code, 6 runs (576 atoms): 46 to 73 s each on one H100.", "HSE06 single point of the defect in the perfect supercell, with a search for lower electronic states, in our DFT code, 5 runs (576 atoms): 55 to 68 s each on one H100.", "HSE06 single point of the host alone in the perfect supercell, with a search for lower electronic states, in our DFT code (576 atoms): 47 s on one H100.", "dielectric-dependent r²SCAN hybrid single point of the defect in the perfect supercell, with a search for lower electronic states, in our DFT code (576 atoms): 93 s on one H100.", "dielectric-dependent r²SCAN hybrid single point of the host alone in the perfect supercell, with a search for lower electronic states, in our DFT code (576 atoms): 56 s on one H200."]}